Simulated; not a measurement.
{"formula": "BiHgSbS4", "space_group": "C2/m", "property": "refractive index and optical absorption", "method": {"name": "r²SCAN+rVV10 by independent particles, moved to HSE06's gap, without excitons, local fields, phonons or spin–orbit coupling", "program": "dft", "known_error": "In our tests on 54 crystals with direct gaps over 1.2 eV, it missed the refractive index measured below the gap by 3% on average, while Abbe numbers were about a quarter too high, and absorption near the edge was often only half the measured."}, "notes": ["The onsets share the error of HSE06's gap. In our tests on 56 compounds of Tl, Pb or Bi, HSE06 without spin–orbit coupling missed the measured gap by 0.5 eV on average, and was usually too wide.", "Coordinates of k are in the reciprocal axes of the conventional cell.", "The remaining notes are on the crystal's structure and ground state.", "Without spin–orbit coupling, the gap in r²SCAN+rVV10 of a compound of Pb, Bi or Po can be far wider than the real one, as it is in PbTe and Bi₂Te₃.", "With spin–orbit coupling a gap in r²SCAN+rVV10 is usually too narrow, so it needn't be nearer the real one than the gap without."], "caution": "Some of these results are doubtful; see the notes after them.", "structure": {"cell": {"a": 14.295, "b": 4.007, "c": 14.074, "beta": 118.98}, "sites": [["Bi", "4i", 0.2254, 0, 0.368], ["Hg", "2a", 0, 0, 0], ["Hg", "2c", 0, 0, 0.5], ["Sb", "4i", 0.3487, 0, 0.1325], ["S", "4i", 0.006, 0, 0.8349], ["S", "4i", 0.1564, 0, 0.6714], ["S", "4i", 0.306, 0, 0.9386], ["S", "4i", 0.3742, 0, 0.572]], "relaxed_in": "r²SCAN+rVV10", "starting_structure": "a calculated one, made by putting other elements into a structure from the Materials Project or the Crystallography Open Database and relaxing it with the learned potential PET-OMat"}, "values": {"refractive_index_at_long_wavelengths": 3.16, "electronic_permittivity": 9.99, "refractive_index_at_589_nm": 3.68, "refractive_index_at_589_nm_by_polarisation": {"at 15° from c": 3.5, "at 14° from a": 3.71, "along b": 3.84}, "birefringence_at_long_wavelengths": 0.217, "birefringence_at_589_nm": 0.337, "abbe_number": null, "onset_of_direct_absorption_at_1_per_μm_eV": 2.25, "onset_above_band_gap_eV": 0.57, "onset_of_direct_absorption_at_10_per_μm_eV": 2.6, "direct_absorption_at_589_nm_per_μm": 0.11, "efficiency_of_an_ideal_solar_cell_0.5_μm_thick_by_direct_absorption_percent": 13.0}, "ground_state": {"method": "r²SCAN+rVV10", "program": "dft", "energy_above_hull_meV_per_atom": 5, "magnetic_order": "none"}, "notes_on_the_results": {"notes": ["Every transition is moved up by 0.44 eV, which makes the least direct gap 1.68 eV, as in HSE06. That is also its band gap.", "The transition across r²SCAN+rVV10's least direct gap, at the zone-boundary point k = (1, 0, 0), is forbidden or nearly so: its Kane energy 2|p|²/m is under 0.01 eV. The first transition at that point whose mean Kane energy is 1 eV or more lies 0.59 eV higher.", "Direct absorption that is under 1 per μm, but can still matter in a thick piece, begins at the least direct gap of 1.68 eV.", "Some polarisation reaches 1 per μm at 2.21 eV, and at 2.42 eV all of them do, a spread of 0.21 eV. The first polarisation lies perpendicular to the bc plane and the last along b, 90° apart.", "Up to 9 eV, the mean ε₂, smoothed by 0.1 eV, has a peak of 20 at 3.8 eV.", "Light of 589 nm lies above the direct gap, so the index there is the real part of a complex one, which we haven't tested and which can change fast with the wavelength. The mean index rises by 0.7038 from 656 to 486 nm, for an Abbe number of 3.8, which doesn't count, since the crystal absorbs at or near those wavelengths.", "Sunlight (AM1.5G) offers 23.1 mA/cm² above the band gap of 1.68 eV, of which a film 500 nm thick on a mirror, with no reflection at its front, absorbs 10.4. With only the radiative loss of a perfect absorber with that gap, a film's efficiency would be 13.0%.", "Local fields would lower the index and the absorption most for light polarised perpendicular to its layers. In our tests on four layered semiconductors, that index less the one within the layers was 0.2 to 0.6 too high, so a large birefringence may be half the real one, and a small one many times too small or of the wrong sign. If p, d or f levels of Bi, Hg and Sb form a band edge, spin–orbit coupling mixes them, which can brighten a weak or forbidden transition, though not one that parity forbids, and can shrink the spread between polarisations.", "Spin–orbit coupling, which is left out, narrows the least direct gap by 0.24 eV, and may move the onsets by as much. The absorption at 589 nm could then be much stronger."]}, "run_times": {"this_property": ["HSE06 single point with band energies (14 atoms, 54 k-points, bands at 5 k-points): 90 s on 16 vCPUs (Intel Xeon).", "r²SCAN+rVV10 single point with independent-particle optics (14 atoms, 54 k-points, 139 bands, k·p interpolation between the k-points): 2.1 min on 4 vCPUs (Intel Xeon).", "r²SCAN+rVV10 single point with independent-particle optics (14 atoms, 54 k-points, 1 k-point for the optics, 22 empty bands): 68 s on 4 vCPUs (Intel Xeon).", "Together these used 37 vCPU-minutes."]}}